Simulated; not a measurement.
{"formula": "ErMoO4Cl", "space_group": "C2/m", "property": "point defect", "of": {"defect": "Cr on Mo's site"}, "method": {"name": "r²SCAN supercell at one k-point, searched from several starting structures in PBEsol, corrected for its size, and set against HSE06's band edges", "program": "VASP 6.6.1, with our DFT code for the band edges and the permittivity, and pydefect 0.10.1 for the correction", "known_error": "Twenty-nine levels of Ti to Cu, nearly all in tetrahedral semiconductors, were 0.2 eV from measured ones on average, but both in gaps of over 3.5 eV were 0.8 too high; formation energies were 0.5 eV off for Schottky and Frenkel pairs, nearly all in halides, and a like calculation of neutral oxygen vacancies was 0.8 eV off."}, "notes": ["Charges from +2 to −2 were calculated, in a supercell of 56 atoms whose images lie 9.9 Å apart. There, at one mean-value k-point, away from Γ, VASP relaxed 24 defect structures with PBEsol, and then, with r²SCAN, the best at each charge that the defect held. A relaxation stops, often at its first step in the second functional, once it is predicted to gain under 4 meV more in the first or 8 meV in the second, and that gain is counted. One that runs out of steps may have up to 50 meV left. The size correction (after Kumagai and Oba) uses a static permittivity of 8.2 to 10.2 by axis.", "Aligned by the mean electrostatic potential, HSE06's valence-band top lies 0.51 eV below r²SCAN's, and its conduction-band bottom 0.34 eV above r²SCAN's, whose gap is 2.91 eV with the supercell's settings. The 4f electrons of Er are held in the core, so any band edge, level or trapping that they would bring is left out. Unless it is said below, a deep level stays put while those edges move, so its depth changes by that edge's shift.", "The remaining notes are on the crystal's structure and ground state.", "Er is calculated as trivalent, with its 4f electrons held in the core, so their moment and levels are left out. Its PAW file is pslibrary's, regenerated with an added f projector that was set by agreement with VASP.", "The gap in r²SCAN is usually too narrow, but the 4f levels that are left out, above all Pr's and Tb's, can really lie inside a wide gap, and make the real one narrower still."], "caution": "Some of these results are doubtful; see the notes after them.", "values": {"host_band_gap_eV": 3.76, "stable_charges": [0, -1, -2], "further_charges_may_be_stable": true, "transition_levels": [{"charges": "0/-1", "above_valence_band_eV": 2.46, "below_conduction_band_eV": 1.3}, {"charges": "-1/-2", "above_valence_band_eV": 3.26, "below_conduction_band_eV": 0.5}], "formation_energy_with_fermi_level_at_valence_band_top_eV": {"0": 1.64, "-1": 4.1, "-2": 7.36}, "formation_energy_with_fermi_level_in_mid_gap_eV": 1.64, "growth_for_these_energies": {"favours_the_defect": "most", "chemical_potentials_from_elements_at_0_K_eV": {"Cr": -3.31, "Mo": -3.16}, "in_equilibrium_with": ["Cl₂ gas at 1000 K and 1 bar", "solid Er₂Mo₃O₁₂ (structure by analogy)", "solid Cr₂O₃ from the Materials Project", "solid Er₂MoO₆ from the Materials Project"]}, "unpaired_electrons": {"0": 0, "-1": 1, "-2": 2}, "capture_of_a_carrier": {"charge_before": -1, "captures": "hole", "zero_phonon_line_eV": 2.46, "relaxation_energy_eV": 1.17, "mean_phonon_energy_meV": 72, "huang_rhys_factor": 16.1, "classical_barrier_to_nonradiative_capture_eV": 0.36, "emission_peak_if_radiative_eV": 1.29, "emission_width_at_300_K_eV": 0.73}}, "structure": {"cell": {"a": 10.157, "b": 7.162, "c": 6.785, "beta": 107.41}, "sites": [["Er", "4i", 0.2229, 0, 0.1105], ["Mo", "4i", 0.3626, 0, 0.7314], ["O", "4i", 0.2954, 0, 0.4636], ["O", "4i", 0.4569, 0, 0.1989], ["O", "8j", 0.2006, 0.309, 0.1534], ["Cl", "4i", 0.0093, 0, 0.7645]], "relaxed_in": "r²SCAN", "starting_structure": "a calculated one from the Materials Project"}, "ground_state": {"method": "r²SCAN", "program": "our DFT code", "energy_above_hull_meV_per_atom": 0, "magnetic_order_without_4f_moments": "none"}, "notes_on_the_results": {"notes": ["At a charge of 0, it has 4 O at 1.62 to 1.68 Å, where Mo had 4 O at 1.74 to 1.79 Å. At a charge of −1, with one unpaired electron and 84% of the atoms' spin on one Cr, it has 4 O at 1.65 to 1.77 Å, where Mo had 4 O at 1.74 to 1.79 Å. At a charge of −2, with two unpaired electrons and 92% of the atoms' spin on one Cr, it has 4 O at 1.71 to 1.82 Å, where Mo had 4 O at 1.74 to 1.79 Å. At a charge of +1 the defect has the localised hole. It is shared by two Cl, which close from 3.26 to 2.70 Å and hold 45% of its orbital each.", "At a charge of −1 the defect can capture a hole from the valence-band top, which frees 2.46 eV. The atoms then move, by 2.9 amu^½ Å in mass-weighted distance, and give 1.17 eV to phonons, so the emission peaks at 1.29 eV. Of that relaxation, 0.33 eV is the correction for the cell's size, mostly for the ions' polarisation beyond it. The motion and its forces are only those within the cell. By the forces that set off that motion, the phonons' mean energy is 72 meV, and so the Huang–Rhys factor is 16. That makes the band 0.68 eV wide at half its height in the cold, and 0.73 eV at 300 K. The two states' parabolas cross 0.36 eV up, which is the classical barrier to capture without light. Any error in HSE06's gap passes into these energies. Stiff modes rule the phonons' mean energy, so the Huang–Rhys factor is a lower bound. This isn't the light of a transition within Cr's own d or f shells, which wasn't calculated. The hole is taken from its band's edge, though by this method it first traps itself in this crystal, by 0.87 eV, which would lower the zero-phonon line by as much. In our tests in GaN, this method's emission peaks were 0.15 to 0.9 eV too low.", "At a charge of 0 at least one starting structure didn't settle, or rearranged the whole cell, and is left out. Where Cr has a partly filled d or f shell, its levels are less sure, since r²SCAN misplaces such a shell. At a charge of +2 a state with two unpaired electrons lay lowest in PBEsol, but had some of its charge in a band. So the one that was kept, with no unpaired electrons, may be an excited state, and that charge more stable than it seems.", "A hole traps itself beside it by 0.93 eV, and in the perfect crystal by 0.87 eV, so the defect hardly binds it, and the energy and levels at a charge of +1 aren't counted.", "These numbers aren't settled, and are only for information. With the Fermi level at the valence-band top, the formation energy came out at 2.61 eV at a charge of +2 and 0.70 eV at +1. A localised carrier's energy is from an orbital of the distorted cell without it, and moves with its band edge from r²SCAN to HSE06. Counted from the valence-band top, the runs put the level (+1/0) at 0.93 eV.", "Cl₂ and O₂ are taken as no richer than at 1000 K and 1 bar, and all else is at 0 K. With the Fermi level less than 0.08 eV below the conduction-band bottom its energy is below zero, so it would form until it had pushed the Fermi level back.", "By this method, the last electron at a charge of −2 is bound hardly more deeply, if at all, than one that traps itself in the perfect crystal, which gains 0.76 eV with its self-interaction avoided. So it may belong or pass to the host, and that charge may not be stable. An electron that might trap itself beside it wasn't sought. Only the nearest neighbours are listed, so longer bonds may be left out. In such a compound of Mo, HSE06's gap may be too wide as well as too narrow, and the levels' depths err with it. The edges' error also passes into the formation energies of charged states, and of those with a shallow or localised carrier."]}, "run_times": {"this_property": ["Our DFT code, r²SCAN single point (14 atoms, 48 k-points): 9 s on 4 vCPUs (AMD EPYC).", "Our DFT code, HSE06 single point with band energies (14 atoms, 48 k-points, bands at 5 k-points): 2.3 min on 16 vCPUs (AMD EPYC).", "Our DFT code, r²SCAN single point with band energies (14 atoms, 84 k-points, bands at 4 k-points): 12 s on 4 vCPUs (AMD EPYC).", "Our DFT code, r²SCAN DFPT Γ-point phonons, permittivity and Born charges with their ground state (14 atoms, 48 k-points): 4.8 min on 16 vCPUs (AMD EPYC).", "pydefect, finite-size charge corrections, 29 runs: 2 to 5 s each on 4 vCPUs, summing to 82 s.", "Its runs, timed or not, include those on the perfect crystal, and any on an element, but not those behind its hull of competing phases."]}}